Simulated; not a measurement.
{"formula": "ZrRhIn2", "space_group": "Cmcm", "property": "optical response and colour of a metal", "method": {"name": "r²SCAN", "program": "dft", "known_error": "In our tests on 21 metals, its reflectance near 633 nm missed the measured one by 4 percentage points in the median, but by 19 to 28 in copper, TiN and AuAl₂, and in an earlier test by 38 in VN."}, "notes": ["The spectrum is that of independent particles, without local fields or spin–orbit coupling. The free electrons' damping isn't calculated, but taken as 0.1 eV. The transitions between bands are smeared by 0.1 eV, and their lifetimes, which would smooth peaks and dips, are left out.", "A reflectance is a flat surface's at normal incidence, and the colour is that of its mirror reflection in daylight. They and ε are means over polarisations. The film is free-standing and has that mean ε, and the sunlight is AM1.5G. The sphere is far smaller than the wavelength, and a value for a range is a mean over photon energy.", "The lowest plasmon is taken as the first energy at which ε₁ rises through zero with an ε₂ under 2, or under 5 if that zero is sharp. The strongest peak of energy loss can lie far higher. Over 8 eV ε₁ often grazes zero, so the plasmon can be many eV wide, and another zero could have counted. Its energy hasn't been tested against measurement."], "values": {"unscreened_plasma_energy_of_free_electrons_eV": 3.27, "least_unscreened_plasma_energy_over_polarisations_eV": 2.21, "polarisation_of_plasmon_and_onset": "along a", "lowest_plasmon_eV": 14.01, "interband_onset_eV": null, "reflectance_percent": {"450 nm": 50, "550 nm": 59, "633 nm": 59, "650 nm": 60}, "permittivity_at_633_nm": {"ε1": -1.4, "ε2": 27}, "interband_ε2": {"0.5 eV": 46, "0.75 eV": 38, "1 eV": 34, "1.25 eV": 36, "1.5 eV": 34, "2 eV": 26, "3 eV": 13, "5 eV": 8.1}, "plasmonic_quality_−ε1/ε2_at_633_nm": 0.05, "colour_CIELAB": {"L*": 81, "a*": -2, "b*": 8, "C*": 8}, "sunlight_absorbed_by_an_opaque_piece_percent": 42, "daylight_through_a_10_nm_film_percent": 20, "width_of_hyperbolic_range_eV": 0.0, "absorption_of_a_small_sphere_in_water_um2_per_um3": {"400 to 700 nm": 15, "700 to 1350 nm": 3.8}, "mean_interband_ε2_from_800_to_2500_nm": 37}, "structure": {"cell": {"a": 3.618, "b": 10.498, "c": 8.456}, "sites": [["Zr", "4c", 0, 0.0633, 0.25], ["Rh", "4c", 0, 0.7511, 0.25], ["In", "8f", 0, 0.3639, 0.0477]], "relaxed_in": "r²SCAN", "starting_structure": "a calculated one from the Alexandria database"}, "ground_state": {"method": "r²SCAN", "program": "dft", "energy_above_hull_meV_per_atom": 76, "magnetic_order": "none"}, "notes_on_the_results": {"notes": ["The free electrons' plasma energy is 3.27 eV (4.1 along a, 3.2 along b and 2.2 along c). The plasmon is given for light polarised along a, where the crystal conducts best. That polarisation's ε₁ first rises through zero at 0.65 eV, but with an ε₂ of 31 that is too damped to count as a plasmon. The lowest zero that is sharp, or has little loss, is the plasmon at 14.01 eV.", "For light polarised along a, the ε₂ of the transitions between bands is already over 1 at 0.3 eV, the lowest energy that is looked at, so no onset is given. A clear window, in which it stays under 1 just above the plasmon, is looked for only where the plasmon lies under 5 eV.", "At 633 nm, by axis, ε is −2.2 + 28i along a, −4.2 + 25i along b and 2.2 + 26i along c. Depending on the polarisation, it reflects 61% along a, 60% along b and 57% along c, a contrast of 4 points.", "The absorption of a small sphere of it in water has no strong, clear peak between 0.5 and 5 eV, but rises to 67 μm² per μm³ by 5 eV. The sphere's plasmon needs ε₁ near −3.5 and a small ε₂.", "From 2.54 eV to 3.23 eV, ε₁ is negative for one polarisation and positive for another, and that is the widest of several such stretches. But to count as hyperbolic it has to be larger in size than ε₂ in both, and no such range is 0.05 eV wide. Within that stretch it comes nearest at 3.12 eV, where ε is −1.4 + 13i along a, 1.1 + 10i along b and 0.10 + 15i along c."]}, "run_times": {"this_property": ["r²SCAN single point with independent-particle optics (8 atoms, 432 k-points, 216-point k-mesh for the optics, 123 bands, k·p interpolation between the k-points): 1.7 min on 4 vCPUs (Intel Xeon)."]}}